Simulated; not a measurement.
{"formula": "KNaRhCl6", "space_group": "P312", "property": "refractive index and optical absorption", "method": {"name": "r²SCAN+rVV10 by independent particles, moved to HSE06's gap, without excitons, local fields, phonons or spin–orbit coupling", "program": "dft", "known_error": "We have no test on magnets, and in our tests on 54 other crystals with direct gaps over 1.2 eV, it missed the refractive index measured below the gap by 3% on average."}, "notes": ["The onsets share the error of HSE06's gap. In our one test on a magnet of a 4d or 5d metal HSE06's gap was about 2 eV wider than the measured one, and in 44 magnetic insulators of 3d metals it missed by 0.7 eV on average.", "The remaining notes are on the crystal's structure and ground state.", "Without a U, the gap in r²SCAN+rVV10 of a compound with moments on an open d shell can be several times too narrow.", "r²SCAN+rVV10 can choose the wrong magnetic order, or give one to a crystal that really has none."], "caution": "Some of these results are doubtful; see the notes after them.", "values": {"refractive_index_at_long_wavelengths": 2.04, "electronic_permittivity": 4.18, "refractive_index_at_589_nm": 2.63, "refractive_index_at_589_nm_by_polarisation": {"across c": 2.07, "along c": 3.5}, "birefringence_at_long_wavelengths": 0.073, "birefringence_at_589_nm": 1.433, "abbe_number": null, "onset_of_direct_absorption_at_1_per_μm_eV": 1.5, "onset_above_band_gap_eV": 0.21, "onset_of_direct_absorption_at_10_per_μm_eV": 1.53, "direct_absorption_at_589_nm_per_μm": 6.9, "efficiency_of_an_ideal_solar_cell_0.5_μm_thick_by_direct_absorption_percent": 25.2}, "structure": {"cell": {"a": 6.731, "c": 6.266}, "sites": [["K", "1a", 0, 0, 0], ["Na", "1d", "1/3", "2/3", 0.5], ["Rh", "1f", "2/3", "1/3", 0.5], ["Cl", "6l", 0.3897, 0.047, 0.7144]], "relaxed_in": "r²SCAN+rVV10", "starting_structure": "a calculated one from the Alexandria database"}, "ground_state": {"method": "r²SCAN+rVV10", "program": "dft", "energy_above_hull_meV_per_atom": 84, "magnetic_order": "antiferromagnetic"}, "notes_on_the_results": {"notes": ["Every transition is moved up by 1.26 eV, which makes the least direct gap 1.50 eV, as in HSE06. The band gap in HSE06 is 1.29 eV, and without phonons nothing is absorbed between the two.", "The transition across r²SCAN+rVV10's least direct gap is forbidden or nearly so: its Kane energy 2|p|²/m is under 0.01 eV. No transition at that point up to 3.0 eV higher has a mean Kane energy of 1 eV. But absorption is strong just above that gap, so the transition across the least direct gap doesn't describe the edge.", "Some polarisation reaches 1 per μm at 1.50 eV, and at 1.84 eV all of them do, a spread of 0.34 eV. By axis, it is first reached at 1.50 eV across c and 1.84 eV along c.", "Up to 9 eV, the mean ε₂, smoothed by 0.1 eV, has 6 peaks, of which the lowest in energy and the most prominent are 3.3 at 1.6 eV, 3.0 at 2.2 eV, 4.5 at 4.8 eV and 11 at 6.4 eV.", "Light of 589 nm lies above the direct gap, so the index there is the real part of a complex one, which we haven't tested and which can change fast with the wavelength. The mean index doesn't rise from 656 nm to 486, where it is 1.92 and 1.75, so it has no Abbe number.", "Sunlight (AM1.5G) offers 36.0 mA/cm² above the band gap of 1.29 eV, of which a film 500 nm thick on a mirror, with no reflection at its front, absorbs 27.7 by direct transitions. With only the radiative loss of a perfect absorber with that gap, a film's efficiency would be 25.2%. That is as uncertain as the absorption near the edge.", "The shift exceeds the gap that it corrects, so the strength of the absorption near the edge is uncertain. Where that absorption is strong, the index is uncertain too, even at long wavelengths. In a magnet one shift for all transitions is crude, and those within an ion's own shell, which colour many such crystals, are missing.", "The remaining notes are on the crystal's structure and ground state.", "The Rh ions lie on a symmetry axis and, by a rough count from the net moment, may have their d level partly filled. Uniform strains that split it led to no clearly lower state, but no run started from a Jahn–Teller distortion that alternates from ion to ion. So r²SCAN+rVV10 could have missed a gap that needs such a distortion, or an order of the orbitals or charges.", "The ground state leaves out spin–orbit coupling, which is strong on Rh, and can change or remove the moments, and with them the order and any gap."]}, "run_times": {"this_property": ["HSE06 single point with band energies (18 atoms, 18 k-points, bands at 2 k-points, spin-polarised): 1.8 min on 16 vCPUs (Intel Xeon).", "r²SCAN+rVV10 single point with independent-particle optics (18 atoms, 256 k-points, 175 bands, k·p interpolation between the k-points, spin-polarised): 2.2 min on 16 vCPUs (Intel Xeon).", "r²SCAN+rVV10 single point with independent-particle optics (18 atoms, 256 k-points, 1 k-point for the optics, 34 empty bands, spin-polarised): 2.6 min on 16 vCPUs (Intel Xeon).", "Together these used 1.8 vCPU-hours."]}}